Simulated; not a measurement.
{"formula": "V(BF4)F", "space_group": "C2/c", "property": "phonon spectrum", "method": {"name": "harmonic phonons by finite displacements in r²SCAN+U", "program": "Our DFT code for the forces and phonopy 4.13 for the dynamical matrices, with our own scripts for the force constants, their interpolation and the sums", "known_error": "In our tests of r²SCAN, 11 of 136 crystals with a measured structure had an imaginary mode, and in 7 crystals whose lowest mode was at 20i to 73i cm⁻¹, VASP's lay within 9 cm⁻¹ of it. Those tests had phonopy's usual interpolation, and not this one, which hasn't been tested against measurement. It's least sure for the softest sound waves, which it can make too stiff or too soft, above all in layers, chains or molecules."}, "notes": ["The force constants are from frozen waves at 6 distinct wavevectors, on a superlattice that is at least 10 Å across. One further wave was calculated apart, and the interpolation doesn't use it.", "The LO–TO splitting is from Born charges and ε∞ found by perturbation theory in our DFT code with PBEsol+U, on the crystal as relaxed in PBEsol+U, with a U of 2.4 eV on V, so the longitudinal modes and the highest frequency are less sure than the rest.", "The optical frequencies at Γ are without the shift of the longitudinal modes.", "The zone's boundary is listed only where a wave doubles the cell.", "A negative frequency is an imaginary one.", "Wavevectors q are in the reciprocal axes of the conventional cell. After ≡ comes the shortest equivalent one.", "The remaining notes are on the crystal's structure and ground state.", "In our tests on five chlorides and bromides, the gap in r²SCAN with a U was up to 1.5 eV too narrow. We have tested no fluoride, whose gap may be several eV too narrow.", "r²SCAN+U can choose the wrong magnetic order, or give one to a crystal that really has none."], "caution": "Some of these results are doubtful; see the notes after them.", "values": {"has_imaginary_modes": null, "highest_frequency_cm-1": 1151, "optical_frequencies_at_gamma_cm-1": [-10, 65, 76, 84, 102, 142, 147, 148, 174, 176, 184, 185, 202, 237, 242, 260, 285, 288, 340, 343, 387, 401, 419, 517, 520, 525, 530, 531, 534, 552, 557, 796, 798, 1032, 1034, 1035, 1043, 1045, 1106], "highest_longitudinal_frequency_at_gamma_cm-1": 1147, "frequencies_at_zone_boundary_cm-1": {"q = (1/2, 1/2, 1/2)": [25, 54, 58, 83, 84, 88, 96, 117, 129, 136, 147, 153, 168, 174, 190, 191, 264, 266, 273, 277, 329, 330, 343, 343, 398, 400, 524, 528, 533, 534, 537, 542, 553, 568, 795, 797, 1036, 1038, 1038, 1041, 1084, 1139], "q = (1/2, 1/2, 0)": [41, 49, 52, 75, 81, 90, 106, 111, 119, 134, 141, 166, 167, 178, 185, 210, 239, 243, 256, 284, 306, 340, 346, 393, 403, 418, 518, 520, 524, 532, 534, 538, 552, 556, 796, 798, 1036, 1039, 1049, 1056, 1062, 1151], "q = (0, 0, 1/2)": [50, 50, 52, 52, 76, 76, 85, 85, 133, 133, 156, 156, 170, 170, 193, 193, 266, 266, 285, 285, 324, 324, 344, 344, 397, 397, 527, 527, 533, 533, 546, 546, 562, 562, 797, 797, 1032, 1032, 1046, 1046, 1117, 1117], "q = (1, 0, 0) ≡ (0, 1, 0)": [56, 66, 68, 81, 90, 98, 105, 116, 122, 140, 145, 162, 162, 178, 190, 211, 219, 244, 250, 290, 293, 338, 347, 393, 399, 434, 515, 520, 531, 532, 534, 534, 550, 551, 795, 796, 1032, 1041, 1053, 1073, 1073, 1120], "q = (1, 0, 1/2)": [68, 68, 73, 73, 96, 96, 119, 119, 119, 119, 153, 153, 177, 177, 183, 183, 264, 264, 268, 268, 332, 332, 342, 342, 403, 403, 528, 528, 531, 531, 543, 543, 552, 552, 796, 796, 1036, 1036, 1060, 1060, 1098, 1098]}, "dispersion_cm-1": {"(ζ, 0, 0)": {"ζ = 0": [-10, 0, 0, 0, 65, 76, 84, 102, 142, 147, 148, 174, 176, 184, 188, 202, 237, 242, 262, 285, 331, 340, 343, 387, 401, 419, 517, 520, 526, 530, 531, 534, 554, 557, 796, 798, 1034, 1034, 1035, 1045, 1106, 1147], "ζ = 1/2*": [47, 54, 60, 74, 83, 85, 87, 108, 123, 139, 140, 162, 166, 182, 194, 200, 242, 264, 273, 277, 280, 341, 342, 398, 401, 418, 519, 520, 526, 526, 537, 540, 551, 554, 795, 797, 1033, 1039, 1055, 1067, 1071, 1132], "ζ = 1": [56, 66, 68, 81, 90, 98, 105, 116, 122, 140, 145, 162, 162, 178, 190, 211, 219, 244, 250, 290, 293, 338, 347, 393, 399, 434, 515, 520, 531, 532, 534, 534, 550, 551, 795, 796, 1032, 1041, 1053, 1073, 1073, 1120]}, "(0, ζ, 0)": {"ζ = 0": [-10, 0, 0, 0, 65, 76, 84, 102, 142, 147, 148, 175, 176, 184, 185, 202, 242, 249, 260, 288, 302, 340, 343, 387, 416, 426, 517, 520, 525, 530, 531, 534, 552, 557, 796, 798, 1032, 1034, 1035, 1043, 1106, 1145], "ζ = 1/12*": [-12, 7, 11, 13, 65, 76, 83, 103, 141, 145, 149, 174, 176, 184, 185, 202, 241, 249, 261, 288, 301, 340, 343, 388, 415, 426, 517, 520, 525, 530, 531, 534, 552, 556, 796, 798, 1031, 1035, 1035, 1044, 1105, 1144], "ζ = 1/2*": [34, 45, 47, 61, 69, 86, 91, 119, 121, 138, 151, 165, 183, 186, 187, 198, 237, 246, 264, 286, 290, 341, 344, 391, 409, 428, 516, 521, 527, 531, 532, 534, 550, 554, 795, 798, 1028, 1042, 1046, 1063, 1079, 1135], "ζ = 1": [56, 66, 68, 81, 90, 98, 105, 116, 122, 140, 145, 162, 162, 178, 190, 211, 219, 244, 250, 290, 293, 338, 347, 393, 399, 434, 515, 520, 531, 532, 534, 534, 550, 551, 795, 796, 1032, 1041, 1053, 1073, 1073, 1120]}, "(0, 0, ζ)": {"ζ = 0": [-10, 0, 0, 0, 65, 76, 84, 102, 142, 148, 149, 174, 176, 184, 186, 202, 237, 242, 270, 285, 294, 340, 343, 387, 401, 419, 517, 525, 530, 531, 534, 552, 557, 573, 796, 798, 1034, 1035, 1043, 1045, 1106, 1124], "ζ = 1/24*": [-11, 6, 7, 9, 66, 76, 84, 102, 141, 148, 148, 173, 177, 183, 187, 202, 237, 242, 270, 285, 294, 340, 343, 388, 401, 419, 518, 525, 530, 531, 534, 552, 557, 573, 796, 798, 1034, 1034, 1043, 1045, 1106, 1124], "ζ = 1/4*": [21, 30, 35, 51, 72, 73, 84, 95, 134, 147, 148, 160, 175, 183, 191, 193, 250, 265, 274, 285, 291, 341, 342, 385, 390, 404, 526, 528, 531, 532, 535, 551, 558, 570, 796, 798, 1033, 1033, 1045, 1046, 1109, 1122], "ζ = 1/2": [50, 50, 52, 52, 76, 76, 85, 85, 133, 133, 156, 156, 170, 170, 193, 193, 266, 266, 285, 285, 324, 324, 344, 344, 397, 397, 527, 527, 533, 533, 546, 546, 562, 562, 797, 797, 1032, 1032, 1046, 1046, 1117, 1117]}}, "density_of_states": {"bin_width_cm-1": 100, "percent_of_modes": [16, 21, 12, 10, 3, 19, 0, 5, 0, 0, 12, 3], "percent_imaginary": "<0.1"}, "mean_frequency_cm-1": null, "zero_point_energy_meV_per_atom": null, "vibrational_entropy_J_per_K_mol_atoms": null, "isochoric_heat_capacity_J_per_K_mol_atoms": null}, "structure": {"cell": {"a": 7.015, "b": 7.951, "c": 7.423, "beta": 117.48}, "sites": [["V", "4a", 0, 0, 0], ["B", "4e", 0, 0.3422, 0.25], ["F", "4e", 0, 0.9057, 0.25], ["F", "8f", 0.0793, 0.2409, 0.1451], ["F", "8f", 0.1653, 0.4437, 0.3891]], "relaxed_in": "r²SCAN+U (U = 1 eV on V)", "starting_structure": "a calculated one from the Alexandria database"}, "ground_state": {"method": "r²SCAN+U", "program": "our DFT code", "energy_above_hull_meV_per_atom": 26, "magnetic_order": "antiferromagnetic"}, "notes_on_the_results": {"notes": ["For the interpolation, each force constant, apart from the dipoles' part, which is summed by Ewald's method, is shared among its pair's periodic images, with weights that fall as the seventh power of their distance, and the shares are then adjusted to meet Born and Huang's conditions of rotational invariance and zero stress. That leaves the modes at the superlattice's own wavevectors as they were calculated.", "Calculated apart, the lowest mode is 22 cm⁻¹ at q = (0, 1/3, 0), where the interpolation gives 18.", "It isn't settled whether any mode is imaginary. The lowest calculated mode is 10i cm⁻¹ at Γ. That mode's stiffness is within the calculation's noise of zero. It has 97% of its kinetic energy on F. F moves furthest.", "The sums over the modes don't count as values, since they need every mode to be real, which is in doubt. With every imaginary mode taken as a real one of the same size, the sums over the zone give a mean frequency of 414 cm⁻¹, a zero-point energy of 77.1 meV per atom, and at 298 K an entropy of 21.6 and a heat capacity of 17.8 J/(K·mol of atoms). The lowest gap in the spectrum runs from 211 to 219 cm⁻¹.", "The forces are those of its calculated antiferromagnetic order at 0 K.", "The dispersion's lines are in the reciprocal axes of the conventional cell, and run from Γ up to the wave that doubles the primitive cell. A point with * is interpolated, which is least sure for the lowest branches, and can make a real mode imaginary, or an imaginary one real. At ζ = 0 the longitudinal modes have their shift for that direction. A mode with * that lies below the lowest calculated one may be the interpolation's own error.", "The remaining notes are on the crystal's structure and ground state.", "In rougher runs, whose k-points may differ, another magnetic order lies only 2.3 meV per V above the one that is given, and has a gap in r²SCAN+U that is about 0.4 eV narrower."]}, "run_times": {"this_property": ["Our DFT code, r²SCAN+U single point, 120 runs (spin-polarised): from 11 s (14 atoms, 96 k-points) to 1.9 min (84 atoms, 16 k-points) on 16 vCPUs (AMD EPYC), summing to 57 min.", "Our DFT code, PBEsol+U single point (14 atoms, 63 k-points, spin-polarised): 13 s on 4 vCPUs (AMD EPYC).", "Our DFT code, PBEsol+U single point (14 atoms, 243 k-points, spin-polarised): 14 s on 16 vCPUs (AMD EPYC).", "Our DFT code, PBEsol+U relaxation (14 atoms, 63 k-points, spin-polarised, 6 steps): 11 s on 16 vCPUs (AMD EPYC).", "Our DFT code, PBEsol+U single point with band energies, 2 runs (14 atoms, 243 k-points, spin-polarised): 20 s (bands at 59 k-points) and 22 s (bands at 150 k-points) on 16 vCPUs (AMD EPYC).", "Our DFT code, PBEsol+U DFPT permittivity and Born charges with their ground state (14 atoms, 63 k-points, further k-points of its own for the field's response, spin-polarised): 28 s on 16 vCPUs (AMD EPYC).", "phonopy, phonon spectrum and thermal properties from given force constants (14 atoms): 4 s on 4 vCPUs (AMD EPYC).", "phonopy, phonon spectrum and thermal properties from given force constants (14 atoms): 17 s on 1 vCPU (Intel Xeon).", "phonopy, phonon density of states from given force constants (14 atoms): 6 s on 1 vCPU (Intel Xeon).", "phonopy, phonon dispersion from given force constants (14 atoms): 1 s on 1 vCPU (Intel Xeon).", "Together these used 16 vCPU-hours."]}}